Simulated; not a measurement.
{"formula": "Ba3Ti2O7", "space_group": "Fmm2", "property": "point defect", "of": {"defect": "Ba vacancy", "site": ["Ba", "8c", 0, 0.1835, 0.0014]}, "method": {"name": "r²SCAN supercell at one k-point, searched from several starting structures in PBEsol, corrected for its size, and set against HSE06's band edges", "program": "VASP 6.6.1, with our DFT code for the band edges and the permittivity, and pydefect 0.10.1 for the correction", "known_error": "This sort of defect wasn't checked systematically, but donors' levels deeper than 0.1 eV were 0.4 eV from measured ones on average, and anion vacancies' 0.6 eV, and localised holes were up to 0.8 eV too deep; formation energies were 0.5 eV off for Schottky and Frenkel pairs, nearly all in halides, and a like calculation of neutral oxygen vacancies was 0.8 eV off."}, "notes": ["The remaining notes are on the crystal's structure and ground state.", "The gap in r²SCAN is typically 20 to 30% too narrow, by our tests."], "caution": "Some of these results are doubtful; see the notes after them.", "values": {"host_band_gap_eV": 3.87, "stable_charges": [0, -1, -2], "further_charges_may_be_stable": true, "transition_levels": [{"charges": "0/-1", "above_valence_band_eV": 0.64, "below_conduction_band_eV": 3.23}, {"charges": "-1/-2", "above_valence_band_eV": 0.74, "below_conduction_band_eV": 3.13, "kind": "hole localised at the defect"}], "formation_energy_with_fermi_level_at_valence_band_top_eV": {"0": 3.82, "-1": 4.46, "-2": 5.2}, "formation_energy_with_fermi_level_in_mid_gap_eV": 1.33, "growth_for_these_energies": {"favours_the_defect": "most", "chemical_potentials_from_elements_at_0_K_eV": {"Ba": -4.86}, "in_equilibrium_with": ["O₂ gas at 1000 K and 1 bar", "solid Ba₂TiO₄ from the Materials Project", "solid BaTiO₃ from the Materials Project"]}, "opposite_growth": {"chemical_potentials_from_elements_at_0_K_eV": {"Ba": -0.55}, "in_equilibrium_with": ["solid Ba₂TiO₄ from the Materials Project", "solid BaTiO₃ from the Materials Project", "solid Ti₂O from the Materials Project"], "adds_to_formation_energy_eV": 4.31}, "unpaired_electrons": {"0": 0, "-1": 1, "-2": 0}, "capture_of_a_carrier": {"charge_before": -1, "captures": "electron", "zero_phonon_line_eV": 3.13, "relaxation_energy_eV": 1.15, "mean_phonon_energy_meV": 54, "huang_rhys_factor": 21.4, "classical_barrier_to_nonradiative_capture_eV": 0.85, "emission_peak_if_radiative_eV": 1.98, "emission_width_at_300_K_eV": 0.67}}, "structure": {"cell": {"a": 5.697, "b": 21.234, "c": 5.714}, "sites": [["Ba", "4a", 0, 0, 0], ["Ba", "8c", 0, 0.1835, 0.0014], ["Ti", "8c", 0, 0.095, 0.4882], ["O", "4a", 0, 0, 0.5147], ["O", "8c", 0, 0.1861, 0.5142], ["O", "16e", 0.245, 0.0945, 0.2659]], "relaxed_in": "r²SCAN", "starting_structure": "a calculated one from the Materials Project"}, "ground_state": {"method": "r²SCAN", "program": "our DFT code", "energy_above_hull_meV_per_atom": 5, "magnetic_order": "none"}, "notes_on_the_results": {"notes": ["Charges from +2 to −2 were calculated, in a supercell of 108 atoms whose images lie 12.1 Å apart. There, at one mean-value k-point, away from Γ, VASP relaxed 47 defect structures with PBEsol, and then, with r²SCAN, the best at each charge that the defect held. A relaxation stops, often at its first step in the second functional, once it is predicted to gain under 4 meV more in the first or 8 meV in the second, and that gain is counted. One that runs out of steps may have up to 50 meV left. The size correction (after Kumagai and Oba) uses a static permittivity of 27 to 50 by axis. Of two sites it is on the one that is lowest at a charge of −2, by 1.17 eV in PBEsol. Its other charges were started only there, and on another site its levels may differ.", "Aligned by the mean electrostatic potential, HSE06's valence-band top lies 0.72 eV below r²SCAN's, and its conduction-band bottom 0.43 eV above r²SCAN's, whose gap is 2.72 eV with the supercell's settings. Unless it is said below, a deep level stays put while those edges move, so its depth changes by that edge's shift.", "At the level (−1/−2) the hole is localised on a pair of O that were 2.74 Å apart. Its energy is taken from the orbital that it empties, in the distorted cell with that orbital filled, since r²SCAN would spread it out, and moves with the valence-band top from r²SCAN to HSE06.", "At a charge of −2, its 9 nearest O (at first 2.74 to 2.93 Å away) move about 0.1 Å outwards. At a charge of 0, one O atom nearby moves 1.4 Å, and then has 1 O at 1.49 Å. At a charge of −1 the defect has the localised hole. It is shared by two O, which close from 2.74 to 2.45 Å and hold 46% and 39% of its orbital.", "These energies put the crystal 5 meV per atom above its competing phases of other formulas, which is within the functional's error, so it is taken as level with them, which narrows the chemical potentials' range or fixes them.", "At a charge of −1 the defect can capture an electron from the conduction-band bottom, which frees 3.13 eV. The atoms then move, by 2.4 amu^½ Å in mass-weighted distance, and give 1.15 eV to phonons, so the emission peaks at 1.98 eV. Of that relaxation, 0.30 eV is the correction for the cell's size, mostly for the ions' polarisation beyond it. The motion and its forces are only those within the cell. By the forces that set off that motion, the phonons' mean energy is 54 meV, and so the Huang–Rhys factor is 21. That makes the band 0.59 eV wide at half its height in the cold, and 0.67 eV at 300 K. The two states' parabolas cross 0.85 eV up, which is the classical barrier to capture without light. Any error in HSE06's gap passes into these energies. Stiff modes rule the phonons' mean energy, so the Huang–Rhys factor is a lower bound. The electron is taken from its band's edge, though by this method it first traps itself in this crystal, by perhaps 0.24 eV, which would lower the zero-phonon line by as much. In our tests in GaN, this method's emission peaks were 0.15 to 0.9 eV too low.", "At a charge of 0 or above, the vacancy's holes can bond the anions around it in many ways. So further starting structures brought those anions together, or moved one towards the empty site. The most promising new structures, if any, were also relaxed in r²SCAN, and count where it finds them clearly lower. A still lower one isn't ruled out. At a charge of +1, r²SCAN's own state would be stable. It is left out, since this method can't put a further hole's energy on the same footing as the trapped first one's, so the defect may well turn positive.", "These further numbers aren't settled. States at a charge of +2 and +1 aren't counted, since this method can't put a further, loosely held hole on the same footing as the trapped first one. If they are counted, then by r²SCAN's own states, at +2, +1, 0 and −2, without the trapped one, (+2/+1) lies 0.65 eV above the valence-band top, and (+1/−2) lies 0.72 eV above the valence-band top.", "By this method a hole also traps itself in the perfect crystal, by 0.47 eV, so no more than the rest of its depth binds it to the defect.", "O₂ is taken as no richer than at 1000 K and 1 bar, and all else is at 0 K. With the Fermi level less than 1.27 eV below the conduction-band bottom its energy is below zero, so it would form until it had pushed the Fermi level back.", "The charge −1 is stable by only 0.05 eV, which is within this method's error, so it may not be stable at all. Only the nearest neighbours are listed, so longer bonds may be left out. In such a compound of Ti, HSE06's gap may be too wide as well as too narrow, and the levels' depths err with it. The edges' error also passes into the formation energies of charged states, and of those with a shallow or localised carrier."]}, "run_times": {"this_property": ["Our DFT code, r²SCAN single point (12 atoms, 64 k-points): 15 s on 4 vCPUs (Intel Xeon Platinum 8375C).", "Our DFT code, HSE06 single point with band energies (12 atoms, 64 k-points, bands at 2 k-points): 19 min on 16 vCPUs (AMD EPYC).", "Our DFT code, r²SCAN single point with band energies (12 atoms, 135 k-points, bands at 4 k-points): 16 s on 4 vCPUs (AMD EPYC).", "Our DFT code, r²SCAN DFPT Γ-point phonons, permittivity and Born charges with their ground state (12 atoms, 96 k-points, further k-points of its own for the field's response): 36 s on 16 vCPUs (AMD EPYC).", "pydefect, finite-size charge corrections, 44 runs: 2 to 7 s each on 4 vCPUs, summing to 2.2 min.", "Its runs, timed or not, include those on the perfect crystal, and any on an element, but not those behind its hull of competing phases."]}}